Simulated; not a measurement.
{"formula": "Y3ScO6", "space_group": "Ia-3", "property": "electric field gradients and quadrupole couplings", "method": {"name": "r²SCAN", "program": "dft", "known_error": "In our tests on 74 crystals, 83 quadrupole couplings of various elements lay typically 10% from the measured ones, and within 25% four times in five, though small ones can be far off."}, "notes": ["The gradients are for atoms at rest. Vzz is the tensor's principal value of largest size. A coupling is the size of eQVzz/h, for the isotope's tabulated quadrupole moment Q (Stone, IAEA, INDC(NDS)-0833, 2021).", "The remaining notes are on the crystal's structure and ground state.", "The gap in r²SCAN is typically 20 to 30% too narrow, by our tests."], "caution": "Some of these results are doubtful; see the notes after them.", "structure": {"cell": {"a": 10.421}, "sites": [["Y", "24d", 0.2856, 0, 0.25], ["Sc", "8a", 0, 0, 0], ["O", "48e", 0.0921, 0.1357, 0.6277]], "relaxed_in": "r²SCAN", "starting_structure": "an ordered model of a disordered alloy, made by putting other elements into a structure from the Materials Project or the Crystallography Open Database and relaxing it with the learned potential PET-OMat"}, "values": {"sites": {"Y": {"Vzz_1e21_V_per_m2": -7.87, "asymmetry": 0.98}, "Sc": {"Vzz_1e21_V_per_m2": 4.18, "asymmetry": 0.0, "Vzz_axis": "along ⟨111⟩", "isotope": "45Sc", "quadrupole_coupling_size_MHz": 22.3, "highest_NQR_line_MHz": 4.77}, "O": {"Vzz_1e21_V_per_m2": 2.33, "asymmetry": 0.3, "isotope": "17O", "quadrupole_coupling_size_MHz": 1.44, "highest_NQR_line_MHz": 0.426}}}, "ground_state": {"method": "r²SCAN", "program": "dft", "energy_above_hull_meV_per_atom": 29, "magnetic_order": "none"}, "notes_on_the_results": {"notes": ["Among the atoms of Sc, Vzz lies along 4 different directions.", "Where the asymmetry is near 1, Vzz's sign and axis say little.", "The remaining notes are on the crystal's structure and ground state.", "The crystal lies 29 meV per atom above another structure of this formula, one built by analogy with a form of Ho₃ScO₆, in space group R-3."]}, "run_times": {"this_property": ["r²SCAN single point with electric field gradients (40 atoms, 4×4×4 k-mesh): 16 s on 4 vCPUs (AMD EPYC)."]}}